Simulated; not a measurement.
{"formula": "Na2GeOsO6", "space_group": "P1", "property": "Bader charges", "method": {"name": "r²SCAN, with Bader's analysis of the density", "program": "our DFT code", "known_error": "In our tests on over 100 crystals, our DFT code's and VASP's mean charges of an element differed by 0.01 e in the median, and by about 0.3 e at most, in perchlorates, where our DFT code's match a calculation with all the electrons."}, "notes": ["Sites are numbered by element in the order of the structure's list, and are given only where an element's atoms differ by 0.05 e or more.", "A Bader charge is not an oxidation state: in a salt it's usually smaller, and in an alloy it also counts how the atoms share the space.", "Our own script averages the atoms' charges, and gives any maximum of the density on a bond between two like atoms of a non-metal or metalloid to those atoms.", "The values leave out spin–orbit coupling.", "The remaining notes are on the crystal's structure and ground state.", "With spin–orbit coupling a gap in r²SCAN is usually too narrow, so it needn't be nearer the real one than the gap without.", "The magnetic orders were compared without spin–orbit coupling, which is strong on Os, and can change which is lowest.", "r²SCAN can choose the wrong magnetic order, or give one to a crystal that really has none."], "caution": "The crystal's structure or ground state is in some doubt; see the notes after the results.", "values": {"mean_charges_e": {"Na": 0.89, "Ge": 2.49, "Os": 2.54, "O": -1.13}, "charges_of_unlike_sites_e": {"O1": -1.08, "O2": -1.19, "O3": -1.15, "O4": -1.17, "O5": -1.12, "O6": -1.1}, "mean_basin_volumes_Å3": {"Na": 8.2, "Ge": 6.4, "Os": 10.4, "O": 14.3}}, "structure": {"cell": {"a": 5.028, "b": 5.187, "c": 5.934, "alpha": 92.47, "beta": 113.29, "gamma": 118.81}, "sites": [["Na", "1a", 0, 0, 0], ["Na", "1a", 0.4233, 0.7039, 0.1548], ["Ge", "1a", 0.3887, 0.1872, 0.5981], ["Os", "1a", 0.0363, 0.5263, 0.5624], ["O", "1a", 0.1646, 0.3709, 0.365], ["O", "1a", 0.2329, 0.3147, 0.7832], ["O", "1a", 0.4577, 0.9167, 0.7786], ["O", "1a", 0.559, 0.1628, 0.3733], ["O", "1a", 0.8559, 0.5267, 0.7893], ["O", "1a", 0.9604, 0.7897, 0.3774]], "relaxed_in": "r²SCAN", "starting_structure": "a calculated one, made by putting other elements into a structure from the Materials Project or the Crystallography Open Database and relaxing it with the learned potential PET-OMat"}, "ground_state": {"method": "r²SCAN", "program": "our DFT code", "energy_above_hull_meV_per_atom": 32, "magnetic_order": "antiferromagnetic"}, "notes_on_the_results": {"notes": ["The remaining notes are on the crystal's structure and ground state.", "The crystal's relaxation began in space group R3 with 10 atoms in the primitive cell, and didn't keep that symmetry.", "Against the structure on which the magnetic orders were first compared, the lowest one's relaxation strains the crystal by up to 3.0% and shifts atoms by up to 0.09 Å.", "Without a U, the gap in r²SCAN of a compound with moments on an open d shell can be several times too narrow."]}, "run_times": {"this_property": ["Our DFT code, r²SCAN single point with Bader charges (20 atoms, 160 k-points, spin-polarised): 39 s on 16 vCPUs (AMD EPYC)."]}}